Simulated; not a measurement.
{"formula": "BaSrAg2In2", "space_group": "P-3m1", "property": "magnetic ground state among collinear orders", "method": {"name": "r²SCAN", "program": "dft", "known_error": "On metals with no moment on V to Ni or in an f shell in our tests, it told rightly whether a magnet has a net moment or is an antiferromagnet in 4 of 7, gave moments to 7 of 18 that have no magnetic order, and made weak magnets' moments several times too large. Its competing phases and elements may have used any of our builds. Put on one zero, their energies agreed within 0.13 meV per atom in nine of ten, but about one magnetic run in fifty ended in another state."}, "notes": ["The moments are spins alone, and a site's is that within a sphere whose radius is about 0.4 of its atom's shortest bond."], "caution": "Some of these results are doubtful; see the notes after them.", "values": {"magnetic_order": "antiferromagnetic", "kind_of_order_is_decided_in_this_method": true, "net_moment_μB_per_formula_unit": 0.0, "site_moments_μB": {"Ba": [0.05, -0.05], "In": [0.07, -0.07]}, "list_of_orders": [{"order": "the ground state's order", "energy_meV_per_magnetic_atom": -5.4}, {"order": "no moments", "energy_meV_per_magnetic_atom": 0}]}, "structure": {"cell": {"a": 4.913, "c": 8.786}, "sites": [["Ba", "1a", 0, 0, 0], ["Sr", "1b", 0, 0, 0.5], ["Ag", "2d", "1/3", "2/3", 0.2789], ["In", "2d", "1/3", "2/3", 0.7269]], "relaxed_in": "r²SCAN", "starting_structure": "a calculated one from the Alexandria database"}, "ground_state": {"method": "r²SCAN", "program": "dft", "energy_above_hull_meV_per_atom": 79}, "notes_on_the_results": {"notes": ["By their coarse meshes of k-points, the list's energies can be several meV off.", "Spins are parallel out to 3.71 Å, and opposed in all of the In–In pairs at 4.89 Å and in none of the Ba–Ba pairs at 4.91 Å. The spins form (001) layers 2.4 to 4.0 Å apart, three up and three down. Only some starts reach its moments, and DFT often gives such a metal moments that the real one lacks, so this one's may not be real.", "This is the lowest state found from eight collinear starts. The list's distances and energies, per Ba or In atom, are from rougher runs with fewer k-points, on the structure relaxed from parallel spins. With the two compared states relaxed and with the full k-points, this state lies 5.3 meV per Ba or In atom below the state without moments."]}}